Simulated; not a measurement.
{"formula": "GdB3O6", "space_group": "C2/c", "property": "magnetocrystalline anisotropy and orbital moments", "method": {"name": "r²SCAN with spin–orbit coupling, in the projected form, by second variation, and then self-consistently", "program": "dft", "known_error": "On insulators of Gd and Eu in our tests, the results that passed our checks missed the measured anisotropy by up to 0.4 meV for each such atom. r²SCAN has no unique form for spins that can tilt. On 60 random magnets with small cells, in the DFT code but with older PAW data and coarser k-meshes, the spin–orbit part in its multicollinear form, which we trust less, differed from the projected form's by a median of 21%, and had the other sign for 6."}, "notes": ["These values belong to the calculated collinear order, which may well not be the real one, and another order would have others.", "A half-filled f shell has next to no orbital moment, so its own anisotropy is small. In our tests on gadolinium and on compounds of it and of europium, the results that passed our checks missed the measured anisotropy by up to 0.4 meV for each such atom in insulators, in r²SCAN, and by up to 1.8 in metals, in PBEsol.", "The anisotropy is for 0 K, and includes the dipolar energy. We haven't tested the orbital moments against measurements.", "The remaining notes are on the crystal's structure and ground state.", "The gap in r²SCAN is typically 20 to 30% too narrow, by our tests.", "r²SCAN can choose the wrong magnetic order, or give one to a crystal that really has none."], "caution": "Some of these results are doubtful; see the notes after them.", "structure": {"cell": {"a": 9.686, "b": 8.031, "c": 6.251, "beta": 126.31}, "sites": [["Gd", "4e", 0, 0.2021, 0.25], ["B", "4e", 0, 0.7794, 0.25], ["B", "8f", 0.2255, 0.4354, 0.0879], ["O", "8f", 0.1014, 0.3136, -0.0048], ["O", "8f", 0.1048, 0.1106, 0.7079], ["O", "8f", 0.2009, 0.408, 0.5046]], "relaxed_in": "r²SCAN", "starting_structure": "a measured one from the Crystallography Open Database"}, "values": {"anisotropy_constant_MJ_per_m3": 0.095, "anisotropy_energy_meV_per_magnetic_atom": 0.058, "easy_axis": "[1 0 0.92]", "hard_axis": "b", "direction_is_clear_of_the_known_error": false, "spin_magnetisation_T": 0.83, "orbital_moments_μB": {"spins along [1 0 0.92]": {"Gd": 0.014}, "spins along c": {"Gd": 0.014}}}, "ground_state": {"method": "r²SCAN", "program": "dft", "energy_above_hull_meV_per_atom": 2, "magnetic_order": "ferromagnetic", "kind_of_order_is_decided_in_this_method": false}, "notes_on_the_results": {"notes": ["Spin–orbit coupling is added to the collinear state by second variation, and then self-consistently. In r²SCAN the spin moments within atomic spheres are Gd 6.88 μB. Without spin–orbit coupling, and on a rough k-mesh, the gap is about 4.5 eV. With the coupling, the narrowest in the self-consistent runs is 4.23 eV.", "The easiest direction comes out as [1 0 0.92]. Spins along c cost 0.058 meV per magnetic atom more, and along b, the hardest, 0.074. The barrier between the first two is K = 0.095 MJ/m³. K is less than semilocal functionals can miss by for half-filled f shells, so which direction is easier isn't settled.", "In meV per magnetic atom, the energy along c less that along [1 0 0.92] is made of +0.001 from spin–orbit coupling in second variation, +0.001 from making it self-consistent and +0.057 from the dipolar fields between the atoms (without a sample's shape). Half the change in each element's spin–orbit energy is Gd +0.025, B +0.000, O −0.004. That splits what two elements cause together equally between them, and would add up to the first part if second order were exact. Here the shares add up to +0.021, which is far from it, so they are at best a rough guide to which element causes the anisotropy.", "Orbital moments are means over a site's atoms, projected on orthogonalised (Löwdin) atomic orbitals, in second variation, and positive where parallel to the atom's spin.", "The anisotropy field 2|K|/M would be 0.286 T and the hardness 0.41, but no field, magnetic hardness or energy product is given as a value, since K's sign isn't settled.", "The dipolar part is summed over the spin density of the run without spin–orbit coupling. It leaves out each atom's field on itself, taking an atom to be all the points that lie nearest to it. With touching spheres as the atoms, it would be +0.056 meV per magnetic atom, in place of +0.057.", "In its projected form, r²SCAN sees the spin density only along the direction that is being tested, so a tilt of the spins away from that direction has no exchange field.", "The finest k-mesh has 360 points, with a smearing of 0.05 eV. The directions are compared by their free energies at that smearing. The PAW data and the cutoff, of 594 eV, are the defaults of the DFT code.", "The remaining notes are on the crystal's structure and ground state.", "The magnetic order is undecided, since the lowest states are too close to rank with confidence.", "The gap depends on the order: in r²SCAN and on the same k-points, another state, with opposed spins and no net moment, has a gap that is 0.08 eV wider."]}, "run_times": {"this_property": ["r²SCAN single point (20 atoms, 45 k-points, spin-polarised): 4 s on 16 vCPUs (Intel Xeon).", "NumPy and SciPy, dipolar sum over the spin density: 5 s on 16 vCPUs (Intel Xeon).", "r²SCAN single point with force-theorem magnetic anisotropy, continued from the converged state (20 atoms, 45 k-points, 360-point k-mesh for the non-self-consistent bands, spin-polarised): 33 s on 16 vCPUs (Intel Xeon).", "r²SCAN+SOC single point, 4 runs (20 atoms, 360 k-points, non-collinear): 72 to 78 s each on 16 vCPUs (Intel Xeon), summing to 5.0 min.", "Together these used 91 vCPU-minutes."]}}